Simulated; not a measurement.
{"property": "binding of a point defect to a dislocation", "host": "Si", "host_structure": "diamond-cubic", "dislocation": "perfect screw dislocation", "burgers_vector": "1/2⟨110⟩, 3.85 Å long", "line": "⟨110⟩", "form": "glide set, reconstructed with a double period, which in r²SCAN lies 0.08 eV/Å above the lowest form found", "defect": "Ag in place of Si", "series": ["Substitutes for Si, and its vacancy, at the perfect screw dislocation (glide set) in Si, by defect", "Ag in place of Si at the dislocations of Si, by dislocation", "Substitutional Ag at the perfect screw dislocation (glide set) in diamond-cubic elements, by host"], "definition": "The defect's energy in the perfect crystal less that at its best place found at the core, each over the same cell without it, so that a positive value means attraction. The defect is defined by the atoms added and removed, and may take any shape. The main value has the Fermi level at the middle of each method's own gap, and on each side the charge that HSE06 makes stable there, among those found. The cores' own bands keep their filling.", "cell": "A periodic cell of 576 atoms, 15.4 Å long along the line, has two straight dislocations of opposite sign. Each lies 19 Å from the nearest other, and the cell was strained to cancel its mean stress, except along the line. They were begun undissociated, and the cell is too small for widely split partials. One dislocation takes the defect.", "method": "Plane-wave PAW DFT in our DFT code, at 0 K, with no vibrations or spin–orbit coupling. Every run has a cutoff of 330 eV (the middle of its fade, and below the program's default for many elements) and Gaussian smearing of 0.01 eV. r²SCAN relaxed the structures, at its own lattice. The values in HSE06 and a dielectric-dependent r²SCAN hybrid (8.5% exact exchange, which is 1/ε∞ in r²SCAN) are single points on those. Each supercell's energy follows our DFT code's search for lower electronic states, magnetic ones included. The reference is a perfect supercell of 576 atoms with the same length along the line. Forces are under 0.02 eV/Å, at the k-point (¼, ¼, ¼). Charged cells have Kumagai and Oba's correction, with r²SCAN's static permittivity (a mean of 11.7), and the two cells are aligned by the potential at the atoms farthest from the cores. A charge counts only where our own test finds its carriers bound to the defect, and not spread through the cell or along a core. A carrier that only a hybrid's own relaxation would trap is missed.", "search": "At the core the learned potential PET-MAD made 63 relaxations, from unlike sites and from random leaps. At each charge of the main search another learned potential relaxed 43 starts. DFT relaxed 16 structures: the lowest of those and some sites picked for their strain or bonding, and at other charges its own lowest and some with a bond opened. The perfect crystal was searched likewise, with 11 in DFT.", "known_errors": "This kind of calculation missed its small check against measurements. In Si, r²SCAN binds neutral O 44% and neutral B 90% more strongly than measured, and neutral Au 53% more weakly, though measurements average over sites. A weaker check of sites, mostly against images of nitride alloys, passed with 9 of 10: in eight cases in GaN, AlN and diamond (four from one experiment) r²SCAN puts the solute on the observed side of the core, as its size alone would, and in GaN it picks the dislocation that gathers more Al, but not the one that gathers more Mg. Binding energies in other hosts, and the charge levels, are unchecked. In 15 repeats, a cell with 1.8 times the atoms changed r²SCAN's binding by 0.025 eV (3%) on average, and by up to 0.08 eV (20%) for a charged dopant in GaAs. In 5, a longer line changed it by 0.016 eV (1%) on average. In 29 random cases, two searches from different seeds, one twice as wide and neither with exchanges of atoms, gave main values within 0.05 eV in 25. For a vacancy and an interstitial in SiC they differed by 0.6 and 0.7 eV (19 and 66%). In 6 cases the energy at some charge differed by over 0.1 eV, so the other charges and the levels are less sure. On 67 bindings in 14 semiconductors, r²SCAN in VASP differed by 0.024 eV (2%) on average, and at most by 0.18 eV (43%), for Cu in InP. That leaves out five in which VASP ended in another spin state, and those in which it gave no value. In 58 tests of r²SCAN, PBEsol and RPBE on small cells, these settings gave forces within 0.5% of those at 600 eV with the default cores.", "charge": {"at_the_core": 0, "in_the_perfect_crystal": 0}, "binding_energy_eV": {"r²SCAN": 1.62, "HSE06": 1.71, "dielectric-dependent r²SCAN hybrid": 1.64}, "agreement": "All find attraction. They span 0.09 eV, or 5% of their mean size.", "by_charge": {"+3": {"r²SCAN at the core": "leaves holes in a band", "r²SCAN in the perfect crystal": "4 Si at 2.48–2.49 Å, 0.0 μB, and metastable, as freeing carriers to a band gains 0.32 eV"}, "+2": {"r²SCAN at the core": "not calculated", "r²SCAN in the perfect crystal": "4 Si at 2.47–2.49 Å, 1.0 μB, and metastable, as freeing carriers to a band gains 0.10 eV"}, "+1": {"r²SCAN at the core": "4 Si at 2.48–2.52 Å, 0.0 μB", "r²SCAN in the perfect crystal": "4 Si at 2.45–2.46 Å, 0.0 μB", "binding_eV": {"r²SCAN": 1.77, "HSE06": 2.0}}, "0": {"r²SCAN at the core": "4 Si at 2.45–2.50 Å, 1.0 μB", "r²SCAN in the perfect crystal": "4 Si at 2.46 Å, 3.0 μB", "binding_eV": {"r²SCAN": 1.62, "HSE06": 1.71}}, "−1": {"r²SCAN at the core": "4 Si at 2.42–2.49 Å, 0.0 μB", "r²SCAN in the perfect crystal": "4 Si at 2.42 Å, 0.0 μB", "binding_eV": {"r²SCAN": 1.69, "HSE06": 1.77}}, "−2": {"r²SCAN at the core": "not calculated", "r²SCAN in the perfect crystal": "4 Si at 2.40–2.41 Å, 1.0 μB, and metastable, as freeing carriers to a band gains 0.13 eV"}}, "charge_levels": {"about": "Transitions between the charges that count, in eV above the perfect crystal's valence edge, so with no shallow, hydrogen-like ones. HSE06 has only the charges that r²SCAN makes stable, or nearly so, in or near its gap, at the core or in the crystal. The core's are given only within the window in which the clean core stays neutral, as judged by the clean array's bands and by opening a bond to trap two carriers.", "r²SCAN": {"crystal's_gap": 0.77, "in_the_perfect_crystal": {"+1/0": 0.08, "0/−1": 0.55}, "window": [0.21, 0.57], "at_the_core": {"0/−1": 0.48}, "binding_eV_with_the_Fermi_level_at_the_window's_ends": [1.65, 1.69]}, "HSE06": {"crystal's_gap": 1.15, "in_the_perfect_crystal": {"+1/0": 0.16, "0/−1": 0.78, "−1/−2": 1.13}, "window": [0.22, 0.95], "at_the_core": {"+1/0": 0.45, "0/−1": 0.72}, "binding_eV_with_the_Fermi_level_at_the_window's_ends": [1.94, 1.77]}}, "by_place": {"about": "r²SCAN's binding at each unlike place that it relaxed, with the charge −1 there and in the perfect crystal. It leaves out 1 where the defect didn't hold that charge or the other dislocation changed, which may be lower.", "columns": ["x from the core's middle (Å)", "y", "the clean site's volume (% over the crystal's)", "nearest atoms", "binding (eV)"], "rows": [[-2.8, -0.4, 4.8, "4 Si at 2.42–2.49 Å", 1.69], [0.6, -2.7, 4.9, "4 Si at 2.43–2.49 Å", 1.68], [0.5, -0.5, 4.5, "4 Si at 2.40–2.58 Å", 1.27], [0.6, -0.4, 4.7, "4 Si at 2.40–2.58 Å", 1.23], [-9.3, -9.8, 0.1, "4 Si at 2.42 Å", 0.1, "between the dislocations"]]}, "structures_in_r²SCAN": {"about": "Of the main states. Atoms are given in Å from the guest, with z along the line, and at the core y normal to {111}. The crystal's nearest neighbours are 2.36 Å apart. A Löwdin charge depends on its basis, and suits only a comparison of the two places.", "clean_core": {"period_ang": 7.7, "in_7.70_ang_of_line": {"rings_of_3_4_5_or_7_atoms": {"5": 4, "7": 8}, "atoms_without_their_four_usual_neighbours": {}}, "shortest_and_longest_bonds_ang": {"Si–Si": [2.29, 2.52]}, "least_and_greatest_bond_angle_deg": [92, 126]}, "at_the_core": {"ang_from_the_core's_middle": 2.8, "clean_site's_Voronoi_volume_percent_over_the_crystal's": 4.8, "clean_site's_neighbours": {"Si": 4}, "electron's_potential_energy_at_the_clean_site_over_the_far_atoms'_eV": -0.12, "nearest_atoms": "4 Si at 2.45–2.50 Å", "ang_off_its_site": 0.09, "host_atoms_that_moved_over_0.3_bonds": 0, "Lowdin_charge_e": 0.7, "moment_added_to_the_cell_muB": 1.0, "guest's_Hirshfeld_moment_muB": 0.11, "atoms": ["Ag 0.00 0.00 0.00", "Si -1.26 0.63 2.01", "Si -1.21 0.99 -1.92", "Si 0.02 -2.33 0.90", "Si 2.00 0.95 -1.17", "Si 1.14 -3.01 -1.02", "Si 3.46 -0.15 0.36", "Si -1.25 3.02 1.60", "Si -0.16 0.05 -3.75", "Si -3.37 0.04 -1.73", "Si -2.19 -3.12 0.60", "Si 0.01 -2.26 -3.12", "Si 2.07 3.22 -0.71", "Si -0.21 -0.04 4.03", "Si -3.48 -0.04 2.10", "Si 0.96 3.82 1.36", "Si 3.39 -2.39 -0.48", "Si -1.27 3.29 -2.26", "Si 1.97 0.95 -3.60"]}, "in_the_perfect_crystal": {"nearest_atoms": "4 Si at 2.46 Å", "ang_off_its_site": 0.0, "host_atoms_that_moved_over_0.3_bonds": 0, "Lowdin_charge_e": 0.69, "moment_added_to_the_cell_muB": 3.0, "guest's_Hirshfeld_moment_muB": 0.48, "relaxation_volume_from_the_cell's_pressure_ang3": 4.9, "atoms": ["Ag 0.00 0.00 0.00", "Si 1.16 -0.83 2.00", "Si 1.16 -0.83 -2.01", "Si 0.00 2.46 0.00", "Si -2.32 -0.82 0.00", "Si 0.00 0.00 3.86", "Si 0.00 0.00 -3.86", "Si -1.12 3.16 1.93", "Si -3.35 0.00 1.93", "Si 2.23 3.15 0.00", "Si -1.12 3.16 -1.94", "Si 3.35 0.00 1.93", "Si -3.35 0.00 -1.94", "Si 3.35 0.00 -1.93", "Si -2.23 -3.16 0.00", "Si 1.12 -3.16 1.93", "Si 1.12 -3.16 -1.93"]}}, "run_times": ["r²SCAN relaxation of the host alone in the dipole's cell, with a search for lower electronic states, in our DFT code (576 atoms): 301 s on 32 vCPUs (AMD EPYC).", "a search of a defect's sites and shapes, with the learned potential PET-MAD, 2 runs (576 atoms): 291 to 321 s each on 16 vCPUs (AMD EPYC, Intel Xeon).", "r²SCAN relaxation of the defect in the dipole's cell, with a search for lower electronic states, in our DFT code, 16 runs (576 atoms): 44 to 91 s each on one H100.", "relaxations with a learned potential, and not DFT, 10 runs (576 atoms): 3 to 11 s each on one shared H100.", "HSE06 single point of the defect in the dipole's cell, with a search for lower electronic states, in our DFT code, 3 runs (576 atoms): 55 to 62 s each on one H100.", "HSE06 single point of the host alone in the dipole's cell, with a search for lower electronic states, in our DFT code (576 atoms): 44 s on one H200.", "r²SCAN relaxation of carriers that the clean core traps, in the dipole's cell, with a search for lower electronic states, in our DFT code, 2 runs (576 atoms): 362 to 719 s each on 32 vCPUs (AMD EPYC).", "dielectric-dependent r²SCAN hybrid single point of the defect in the dipole's cell, with a search for lower electronic states, in our DFT code (576 atoms): 71 s on one H100.", "dielectric-dependent r²SCAN hybrid single point of the host alone in the dipole's cell, with a search for lower electronic states, in our DFT code (576 atoms): 59 s on one H200.", "r²SCAN relaxation of the host alone in the perfect supercell, with a search for lower electronic states, in our DFT code (576 atoms): 321 s on 32 vCPUs (AMD EPYC).", "r²SCAN relaxation of the defect in the perfect supercell, with a search for lower electronic states, in our DFT code, 11 runs (576 atoms): 48 to 95 s each on one H100.", "HSE06 single point of the defect in the perfect supercell, with a search for lower electronic states, in our DFT code, 6 runs (576 atoms): 55 to 414 s each on one H100.", "HSE06 single point of the host alone in the perfect supercell, with a search for lower electronic states, in our DFT code (576 atoms): 47 s on one H100.", "dielectric-dependent r²SCAN hybrid single point of the defect in the perfect supercell, with a search for lower electronic states, in our DFT code (576 atoms): 101 s on one H100.", "dielectric-dependent r²SCAN hybrid single point of the host alone in the perfect supercell, with a search for lower electronic states, in our DFT code (576 atoms): 56 s on one H200."]}